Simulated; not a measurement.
{"formula": "C13H21ClO4", "space_group": "P-1", "property": "band gap under pressure", "method": {"name": "r²SCAN+rVV10, from cells of slightly less and more volume with the shape and atoms relaxed, at 0 K", "program": "dft", "known_error": "In our tests of r²SCAN on nine mostly stiff crystals without moments, the gap's dE/d ln V was on average 1.0 eV from the measured one and its dE/dP 7 meV per GPa, though a soft crystal's error per GPa can be many times that."}, "notes": ["Its molecules, chains or layers are only weakly bound to one another, so the modulus, and any slope per GPa, is rough.", "The remaining notes are on the crystal's structure and ground state.", "In a crystal of molecules, the gap in r²SCAN+rVV10 was typically 35 to 45% narrower than by G₀W₀ in our tests."], "caution": "Some of these results are doubtful; see the notes after them.", "values": {"gap_slope_with_pressure_meV_per_GPa": -51.2, "gap_slope_with_log_volume_eV": 0.56, "least_direct_gap_slope_with_log_volume_eV": 0.56, "hydrostatic_bulk_modulus_GPa": 11.0}, "structure": {"cell": {"a": 8.529, "b": 8.445, "c": 9.786, "alpha": 101.96, "beta": 102.9, "gamma": 97.78}, "sites": [["C", "2i", 0.0112, 0.4968, 0.3079], ["C", "2i", 0.0577, 0.3812, 0.1911], ["C", "2i", 0.1189, 0.987, 0.7116], ["C", "2i", 0.1883, 0.335, 0.6846], ["C", "2i", 0.2837, 0.0708, 0.7007], ["C", "2i", 0.3184, 0.3015, 0.9304], ["C", "2i", 0.3188, 0.2617, 0.771], ["C", "2i", 0.375, 0.7391, 0.1834], ["C", "2i", 0.3918, 0.8092, 0.7322], ["C", "2i", 0.4134, 0.9242, 0.2438], ["C", "2i", 0.419, 0.7266, 0.5908], ["C", "2i", 0.4259, -0.0031, 0.7784], ["C", "2i", 0.4845, 0.3399, 0.7519], ["H", "2i", 0.0218, 0.0505, 0.6704], ["H", "2i", 0.0492, 0.7104, 0.8759], ["H", "2i", 0.0482, 0.5683, 0.6266], ["H", "2i", 0.088, 0.8603, 0.6458], ["H", "2i", 0.1156, 0.5878, 0.3803], ["H", "2i", 0.1086, 0.4474, 0.1214], ["H", "2i", 0.1193, 0.9843, 0.8226], ["H", "2i", 0.1493, 0.317, 0.2403], ["H", "2i", 0.2027, 0.2472, 0.9466], ["H", "2i", 0.2314, 0.1231, 0.5131], ["H", "2i", 0.2627, 0.6886, 0.2081], ["H", "2i", 0.3353, 0.4347, 0.9698], ["H", "2i", 0.3506, 0.7127, 0.0656], ["H", "2i", 0.367, 0.7855, 0.5066], ["H", "2i", 0.3676, 0.5952, 0.563], ["H", "2i", 0.417, 0.2595, 0.9962], ["H", "2i", 0.4131, 0.9576, 0.3574], ["H", "2i", 0.4307, 0.0269, 0.8935], ["H", "2i", 0.449, 0.2563, 0.399], ["H", "2i", 0.4738, 0.3269, 0.637], ["H", "2i", 0.4901, 0.5281, 0.1973], ["O", "2i", 0.1034, 0.415, 0.7635], ["O", "2i", 0.1651, 0.3216, 0.5542], ["O", "2i", 0.2867, 0.0421, 0.5521], ["O", "2i", 0.3445, 0.7298, 0.8108], ["Cl", "2i", 0.2465, 0.0109, 0.153]], "relaxed_in": "r²SCAN+rVV10", "starting_structure": "a measured one from the Crystallography Open Database"}, "ground_state": {"method": "r²SCAN+rVV10", "program": "dft", "energy_above_hull_meV_per_atom": 139, "band_gap_eV": 4.17, "magnetic_order": "none"}, "notes_on_the_results": {"notes": ["With 2% less and more volume (steps of 0.02 in ln V), and the shape and atoms relaxed, the pressure changes by +0.24 and −0.20 GPa, which is a bulk modulus of 11.0 GPa. Each 1% of volume changes a by 0.57%, b by 0.20% and c by 0.19%, and the angles too.", "The r²SCAN+rVV10 gap changes by −11 meV when squeezed and by +11 meV when stretched, so dE/d ln V is 0.56 eV and dE/dP is −51.2 meV per GPa.", "The gap stays direct, so the least direct gap has nearly the same slope.", "A slope of under 1 eV in the volume is within the method's error, so even its sign is unsure.", "The remaining notes are on the crystal's structure and ground state.", "Its volume ends 7% smaller than in the measured structure from which it began. The calculation leaves out thermal and zero-point expansion."]}, "run_times": {"this_property": ["r²SCAN+rVV10 relaxation in a fixed cell, 11 runs (78 atoms, 75 k-points): from 20 s (1 step) to 3.4 min (10 steps) on 16 vCPUs, summing to 21 min.", "r²SCAN+rVV10 single point with band energies, 3 runs (78 atoms, 18 k-points): from 37 s (bands at 62 k-points) to 68 s (bands at 65 k-points) on 16 vCPUs (Intel Xeon), summing to 2.6 min.", "Together these used 6.4 vCPU-hours."]}}